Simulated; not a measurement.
{"series": "Ions by the loss of OH from Hf(OH)ₙ, in the gas", "what_changes": "the number of OH ligands, n", "about": "These values are gathered from the members' own records, and the series may have further members that aren't given here. A pair of members is compared in the methods that have both. The methods disagree on it if two put it in opposite orders, each by more than any stated margin, and it's otherwise too close to tell if one is within that margin. Signs are counted likewise. A percentage is null where the mean size is within the margin. Agreement between methods doesn't show that they're right.", "quantities": [{"quantity": "the threshold at 0 K of dissociative attachment, with the electron on what is lost, in eV", "methods_and_checks": ["A threshold is the least energy that an electron has to bring for the parts at rest, with no barrier or resonance calculated, and a negative one means that the step gives out energy. Single points in PySCF, in a triple-zeta basis with diffuse functions (quadruple zeta for CCSD(T)), on ωB97X-D3(BJ) structures, with a shared spin–orbit shift and, unless the value is vertical, zero-point energy. A member may never have been made. Each ion has the lowest form that any start reached. Other isomers weren't searched for, and may lie lower. Thresholds of attachment aren't checked against measurements."], "members": [{"member": "e⁻ + Hf(OH) → Hf + OH⁻", "note": "One determinant may give only part of the spin–orbit lowering of the free Hf, so thresholds that produce it may be too high.", "ωB97M-V": 3.93, "PBE0-D3(BJ)": 3.98, "r²SCAN-D4": 4.01, "B2GP-PLYP-D3(BJ)": 3.94, "CCSD(T)": 3.96}, {"member": "e⁻ + Hf(OH)2 → Hf(OH) + OH⁻", "ωB97M-V": 3.9, "PBE0-D3(BJ)": 3.88, "r²SCAN-D4": 3.75, "B2GP-PLYP-D3(BJ)": 3.94, "CCSD(T)": 3.89}, {"member": "e⁻ + Hf(OH)3 → Hf(OH)2 + OH⁻", "ωB97M-V": 3.63, "PBE0-D3(BJ)": 3.9, "r²SCAN-D4": 4.25, "B2GP-PLYP-D3(BJ)": 3.72, "CCSD(T)": 3.56}, {"member": "e⁻ + Hf(OH)4 → Hf(OH)3 + OH⁻", "ωB97M-V": 3.96, "PBE0-D3(BJ)": 3.89, "r²SCAN-D4": 3.89, "B2GP-PLYP-D3(BJ)": 3.92, "CCSD(T)": 3.87}], "agreement": {"margin": 0.05, "all methods": {"on_each_member's_sign": {"agree": 4, "disagree": 0}, "on_each_pair's_order": {"agree": 0, "disagree": 3, "too_close_to_tell": 3}}, "PBE0-D3(BJ) against ωB97M-V": {"on_each_member's_sign": {"agree": 4, "disagree": 0}, "on_each_pair's_order": {"agree": 1, "disagree": 0, "too_close_to_tell": 5}, "mean_difference": 0.0575, "mean_absolute_difference_as_percent_of_the_mean_size": 2.7, "mean_absolute_difference_in_changes_between_members_as_percent_of_their_mean_size": 106.9}, "r²SCAN-D4 against ωB97M-V": {"on_each_member's_sign": {"agree": 4, "disagree": 0}, "on_each_pair's_order": {"agree": 1, "disagree": 3, "too_close_to_tell": 2}, "mean_difference": 0.12, "mean_absolute_difference_as_percent_of_the_mean_size": 6.0, "mean_absolute_difference_in_changes_between_members_as_percent_of_their_mean_size": 241.2}, "B2GP-PLYP-D3(BJ) against ωB97M-V": {"on_each_member's_sign": {"agree": 4, "disagree": 0}, "on_each_pair's_order": {"agree": 3, "disagree": 0, "too_close_to_tell": 3}, "mean_difference": 0.025, "mean_absolute_difference_as_percent_of_the_mean_size": 1.2, "mean_absolute_difference_in_changes_between_members_as_percent_of_their_mean_size": 41.2}, "CCSD(T) against ωB97M-V": {"on_each_member's_sign": {"agree": 4, "disagree": 0}, "on_each_pair's_order": {"agree": 3, "disagree": 0, "too_close_to_tell": 3}, "mean_difference": -0.035, "mean_absolute_difference_as_percent_of_the_mean_size": 1.3, "mean_absolute_difference_in_changes_between_members_as_percent_of_their_mean_size": 41.2}}}, {"quantity": "the threshold at 0 K of dissociative ionisation, in eV", "methods_and_checks": ["A threshold is the least energy that an electron has to bring for the parts at rest, with no barrier or resonance calculated, and a negative one means that the step gives out energy. Single points in PySCF, in a triple-zeta basis with diffuse functions (quadruple zeta for CCSD(T)), on ωB97X-D3(BJ) structures, with a shared spin–orbit shift and, unless the value is vertical, zero-point energy. A member may never have been made. Each ion has the lowest form that any start reached. Other isomers weren't searched for, and may lie lower. The check that follows covers only the members that are marked as within it. On 16 measured thresholds of dissociative ionisation (of halomethanes, three hydrides and three carbonyls), ωB97M-V is off by a mean of 0.25 eV (2.1%), which passes the limit of 3% that was set beforehand, as do its trends."], "members": [{"member": "e⁻ + Hf(OH) → Hf⁺ + OH + 2 e⁻", "note": "In ωB97M-V, Hf⁺ is a mixture of spins (⟨S²⟩ is 0.91, against 0.75 for a pure doublet), and no energy is corrected for that. One determinant may give only part of the spin–orbit lowering of the free Hf⁺, so thresholds that produce it may be too high.", "ωB97M-V": 12.1, "PBE0-D3(BJ)": 12.13, "r²SCAN-D4": 12.17, "B2GP-PLYP-D3(BJ)": 12.17, "CCSD(T)": 12.17}, {"member": "e⁻ + Hf(OH)2 → Hf(OH)⁺ + OH + 2 e⁻", "note": "In ωB97M-V, Hf(OH)⁺ is a mixture of spins (⟨S²⟩ is 0.22, against 0.00 for a pure singlet), and no energy is corrected for that.", "ωB97M-V": 12.03, "PBE0-D3(BJ)": 11.88, "r²SCAN-D4": 11.74, "B2GP-PLYP-D3(BJ)": 12.12, "CCSD(T)": 12.17}, {"member": "e⁻ + Hf(OH)3 → Hf(OH)2⁺ + OH + 2 e⁻", "ωB97M-V": 12.0, "PBE0-D3(BJ)": 11.85, "r²SCAN-D4": 11.96, "B2GP-PLYP-D3(BJ)": 12.0, "CCSD(T)": 12.07}, {"member": "e⁻ + Hf(OH)4 → Hf(OH)3⁺ + OH + 2 e⁻", "ωB97M-V": 12.04, "PBE0-D3(BJ)": 11.89, "r²SCAN-D4": 11.96, "B2GP-PLYP-D3(BJ)": 12.07, "CCSD(T)": 12.1}], "agreement": {"margin": 0.05, "all methods": {"on_each_member's_sign": {"agree": 4, "disagree": 0}, "on_each_pair's_order": {"agree": 2, "disagree": 2, "too_close_to_tell": 2}}, "PBE0-D3(BJ) against ωB97M-V": {"on_each_member's_sign": {"agree": 4, "disagree": 0}, "on_each_pair's_order": {"agree": 3, "disagree": 0, "too_close_to_tell": 3}, "mean_difference": -0.105, "mean_absolute_difference_as_percent_of_the_mean_size": 1.0, "mean_absolute_difference_in_changes_between_members_as_percent_of_their_mean_size": 174.2}, "r²SCAN-D4 against ωB97M-V": {"on_each_member's_sign": {"agree": 4, "disagree": 0}, "on_each_pair's_order": {"agree": 3, "disagree": 0, "too_close_to_tell": 3}, "mean_difference": -0.085, "mean_absolute_difference_as_percent_of_the_mean_size": 1.0, "mean_absolute_difference_in_changes_between_members_as_percent_of_their_mean_size": 361.3}, "B2GP-PLYP-D3(BJ) against ωB97M-V": {"on_each_member's_sign": {"agree": 4, "disagree": 0}, "on_each_pair's_order": {"agree": 2, "disagree": 0, "too_close_to_tell": 4}, "mean_difference": 0.0475, "mean_absolute_difference_as_percent_of_the_mean_size": 0.4, "mean_absolute_difference_in_changes_between_members_as_percent_of_their_mean_size": 100.0}, "CCSD(T) against ωB97M-V": {"on_each_member's_sign": {"agree": 4, "disagree": 0}, "on_each_pair's_order": {"agree": 2, "disagree": 0, "too_close_to_tell": 4}, "mean_difference": 0.085, "mean_absolute_difference_as_percent_of_the_mean_size": 0.7, "mean_absolute_difference_in_changes_between_members_as_percent_of_their_mean_size": 77.4}}}, {"quantity": "the threshold at 0 K of dissociative attachment, with the electron on what remains, in eV", "methods_and_checks": ["A threshold is the least energy that an electron has to bring for the parts at rest, with no barrier or resonance calculated, and a negative one means that the step gives out energy. Single points in PySCF, in a triple-zeta basis with diffuse functions (quadruple zeta for CCSD(T)), on ωB97X-D3(BJ) structures, with a shared spin–orbit shift and, unless the value is vertical, zero-point energy. A member may never have been made. Each ion has the lowest form that any start reached. Other isomers weren't searched for, and may lie lower. Thresholds of attachment aren't checked against measurements."], "members": [{"member": "e⁻ + Hf(OH)2 → Hf(OH)⁻ + OH", "note": "In ωB97M-V, Hf(OH)⁻ slid away from the electronic state that it started in.", "ωB97M-V": 5.77, "PBE0-D3(BJ)": 5.37, "r²SCAN-D4": 5.17, "B2GP-PLYP-D3(BJ)": 5.8, "CCSD(T)": 5.72}, {"member": "e⁻ + Hf(OH)3 → Hf(OH)2⁻ + OH", "ωB97M-V": 5.23, "PBE0-D3(BJ)": 5.23, "r²SCAN-D4": 5.37, "B2GP-PLYP-D3(BJ)": 5.31, "CCSD(T)": 5.19}, {"member": "e⁻ + Hf(OH)4 → Hf(OH)3⁻ + OH", "ωB97M-V": 5.22, "PBE0-D3(BJ)": 5.05, "r²SCAN-D4": 5.16, "B2GP-PLYP-D3(BJ)": 5.2, "CCSD(T)": 5.11}], "agreement": {"margin": 0.05, "all methods": {"on_each_member's_sign": {"agree": 3, "disagree": 0}, "on_each_pair's_order": {"agree": 0, "disagree": 1, "too_close_to_tell": 2}}, "PBE0-D3(BJ) against ωB97M-V": {"on_each_member's_sign": {"agree": 3, "disagree": 0}, "on_each_pair's_order": {"agree": 2, "disagree": 0, "too_close_to_tell": 1}, "mean_difference": -0.19, "mean_absolute_difference_as_percent_of_the_mean_size": 3.5, "mean_absolute_difference_in_changes_between_members_as_percent_of_their_mean_size": 72.7}, "r²SCAN-D4 against ωB97M-V": {"on_each_member's_sign": {"agree": 3, "disagree": 0}, "on_each_pair's_order": {"agree": 0, "disagree": 1, "too_close_to_tell": 2}, "mean_difference": -0.173, "mean_absolute_difference_as_percent_of_the_mean_size": 4.9, "mean_absolute_difference_in_changes_between_members_as_percent_of_their_mean_size": 134.5}, "B2GP-PLYP-D3(BJ) against ωB97M-V": {"on_each_member's_sign": {"agree": 3, "disagree": 0}, "on_each_pair's_order": {"agree": 2, "disagree": 0, "too_close_to_tell": 1}, "mean_difference": 0.03, "mean_absolute_difference_as_percent_of_the_mean_size": 0.8, "mean_absolute_difference_in_changes_between_members_as_percent_of_their_mean_size": 18.2}, "CCSD(T) against ωB97M-V": {"on_each_member's_sign": {"agree": 3, "disagree": 0}, "on_each_pair's_order": {"agree": 2, "disagree": 0, "too_close_to_tell": 1}, "mean_difference": -0.0667, "mean_absolute_difference_as_percent_of_the_mean_size": 1.2, "mean_absolute_difference_in_changes_between_members_as_percent_of_their_mean_size": 12.7}}}]}